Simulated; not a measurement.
{"formula": "YNi4Cu8", "space_group": "I4/mmm", "property": "plasma frequency and Fermi velocity", "method": {"name": "r²SCAN", "program": "The DFT code and BoltzTraP2 26.3.1", "known_error": "In our tests on 28 metals, its plasma frequencies missed the measured ones by 13% in the median and were mostly too high, most of all in the magnets Fe and FeSn, at 1.7 and 2.6 times the measured."}, "notes": ["BoltzTraP2 interpolated the bands from 351 irreducible k-points. The sums over the Fermi surface are at 300 K, without spin–orbit coupling. The plasma frequency is Drude's, unscreened. All electrons are taken to have one mean free path λ, which isn't calculated. Correlations that make electrons heavier are left out."], "values": {"plasma_frequency_eV": 3.83, "rms_fermi_velocity_1e5_m_per_s": 3.84, "resistivity_times_mean_free_path_1e-16_ohm_m2": 14.1, "lowest_plasma_frequency_eV": 3.8, "highest_plasma_frequency_eV": 3.84, "resistivity_times_mean_free_path_along_best_axis_1e-16_ohm_m2": 13.6, "resistivity_times_mean_free_path_along_worst_axis_1e-16_ohm_m2": 14.3}, "structure": {"cell": {"a": 8.255, "c": 4.751}, "sites": [["Y", "2a", 0, 0, 0], ["Ni", "8f", 0.25, 0.25, 0.25], ["Cu", "8i", 0.3521, 0, 0], ["Cu", "8j", 0.2759, 0.5, 0]], "relaxed_in": "r²SCAN", "starting_structure": "a calculated one from the Alexandria database"}, "ground_state": {"method": "r²SCAN", "program": "dft", "energy_above_hull_meV_per_atom": 35, "magnetic_order": "none"}, "notes_on_the_results": {"notes": ["The plasma frequency is 3.84 eV in the ab plane and 3.80 along c, with a root mean square of 3.83. On their own k-mesh, these sums have 0.47 states per eV and atom at the Fermi level.", "The resistivity times λ is 14.3 × 10⁻¹⁶ Ω m² in the ab plane and 13.6 along c, with a harmonic mean of 14.1."]}, "run_times": {"this_property": ["r²SCAN single point with band energies (13 atoms, 256 k-points, bands at 60 k-points): 26 s on 4 vCPUs (Intel Xeon).", "r²SCAN single point with band energies, 4 runs (13 atoms, 256 k-points): from 8 s (bands at 134 k-points) to 26 s (bands at 320 k-points) on 16 vCPUs (AMD EPYC), summing to 80 s.", "BoltzTraP2, band interpolation and Boltzmann transport, 3 runs (13 atoms, 9 bands): from 4 s (60 irreducible k-points) to 8 s (351 irreducible k-points) on 4 vCPUs (AMD EPYC), summing to 18 s.", "Together these used 24 vCPU-minutes."]}}